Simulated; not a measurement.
{"formula": "Tm6ReO12", "space_group": "R-3", "property": "refractive index and optical absorption", "method": {"name": "r²SCAN by independent particles, moved to HSE06's gap, without excitons, local fields, phonons or spin–orbit coupling", "program": "our DFT code", "known_error": "We have no test on magnets or with 4f electrons held in the core, and in our tests on 54 other crystals with direct gaps over 1.2 eV, it missed the refractive index measured below the gap by 3% on average."}, "notes": ["The shift exceeds the gap that it corrects, so the strength of the absorption near the edge is uncertain. Where that absorption is strong, the index is uncertain too, even at long wavelengths. In a magnet one shift for all transitions is crude, and those within an ion's own shell, which colour many such crystals, are missing. If p, d or f levels of Re form a band edge, spin–orbit coupling mixes them, which can brighten a weak or forbidden transition, though not one that parity forbids. The 4f electrons of Tm are held in the core, so every transition from or to them is missing, and the real crystal can absorb light below these onsets.", "Spin–orbit coupling, which is left out, may change the gap and this spectrum.", "Spin–orbit coupling, which is left out, may lower the onsets.", "The onsets share the error of HSE06's gap. In our one test on a magnet of a 4d or 5d metal HSE06's gap was about 2 eV wider than the measured one, and in 44 magnetic insulators of 3d metals it missed by 0.7 eV on average.", "Coordinates of k are in the reciprocal axes of the conventional cell.", "The remaining notes are on the crystal's structure and ground state.", "Tm is calculated as trivalent, with its 4f electrons held in the core, so their moment and levels are left out. Its PAW file is pslibrary's, regenerated with an added f projector that was set by agreement with VASP.", "Tm's empty 4f level may really lie below the conduction band, and narrow the gap.", "The ground state's values with spin–orbit coupling are our DFT code's without it, plus the changes that VASP finds in r²SCAN, since our DFT code can't add it with our PAW files that hold 4f electrons in the core.", "The magnetic orders were compared without spin–orbit coupling, which is strong on Re, and can change which is lowest.", "r²SCAN can choose the wrong magnetic order, or give one to a crystal that really has none."], "caution": "Some of these results are doubtful; see the notes after them.", "values": {"refractive_index_at_long_wavelengths": 2.07, "electronic_permittivity": 4.3, "refractive_index_at_589_nm": 2.07, "refractive_index_at_589_nm_by_polarisation": {"across c": 2.07, "along c": 2.06}, "birefringence_at_long_wavelengths": 0.047, "birefringence_at_589_nm": 0.003, "abbe_number": null, "onset_of_direct_absorption_at_1_per_μm_eV": 1.79, "onset_above_band_gap_eV": 0.15, "onset_of_direct_absorption_at_10_per_μm_eV": 4.04, "direct_absorption_at_589_nm_per_μm": 0.019, "efficiency_of_an_ideal_solar_cell_0.5_μm_thick_by_direct_absorption_percent": 8.9}, "structure": {"cell": {"a": 9.605, "c": 9.116}, "sites": [["Tm", "18f", 0.0405, 0.2536, 0.6433], ["Re", "3a", 0, 0, 0], ["O", "18f", 0.0315, 0.2221, 0.3992], ["O", "18f", 0.0368, 0.1863, 0.8882]], "relaxed_in": "r²SCAN", "starting_structure": "a measured one from the Crystallography Open Database"}, "ground_state": {"method": "r²SCAN", "program": "our DFT code", "energy_above_hull_meV_per_atom": 0, "magnetic_order_without_4f_moments": "ferromagnetic", "kind_of_order_is_decided_in_this_method": false}, "notes_on_the_results": {"notes": ["Every transition is moved up by 1.18 eV, which makes the least direct gap 1.63 eV, as in HSE06. That is also its band gap.", "The transition across r²SCAN's least direct gap, at the zone-boundary point k = (0.5, 0, 0.5), is forbidden or nearly so: its Kane energy 2|p|²/m is under 0.01 eV. No transition at that point up to 3.0 eV higher has a mean Kane energy of 1 eV.", "The polarisations' onsets lie close together: their spread, from where one reaches 1 per μm to where all do, is 0.01 eV.", "Up to 9 eV, the mean ε₂, smoothed, has peaks of 0.40 at 1.9 eV and 3.8 at 4.6 eV.", "Light of 589 nm lies above the direct gap, so the index there is the real part of a complex one, which we haven't tested and which can change fast with the wavelength. The mean index rises by 0.0397 from 656 to 486 nm, for an Abbe number of 26.9, which doesn't count, since the crystal absorbs at or near those wavelengths.", "Sunlight (AM1.5G) offers 24.5 mA/cm² above the band gap of 1.63 eV, of which a film 500 nm thick on a mirror, with no reflection at its front, absorbs 7.4. With only the radiative loss of a perfect absorber with that gap, a film's efficiency would be 8.9%. That is as uncertain as the absorption near the edge.", "HSE06 can hold up moments and open a false gap in a compound of a 4d or 5d metal that is really a metal, as many ruthenates and molybdates are.", "The remaining notes are on the crystal's structure and ground state.", "The magnetic order is undecided, since the lowest states are too close to rank with confidence.", "Without a U, the gap in r²SCAN of a compound with moments on an open d shell can be several times too narrow."]}, "run_times": {"this_property": ["Our DFT code, HSE06 single point with band energies (19 atoms, 54 k-points, bands at 2 k-points, spin-polarised): 3.8 min on 16 vCPUs (AMD EPYC).", "Our DFT code, r²SCAN single point with independent-particle optics, 2 runs (19 atoms, 160 k-points, spin-polarised): 34 s (1 k-point for the optics, 58 empty bands) and 5.4 min (89 empty bands) on 16 vCPUs (AMD EPYC).", "Together these used 2.6 vCPU-hours."]}}